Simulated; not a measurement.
{"formula": "K2Na2Sb2F10·3H2O", "space_group": "Cmcm", "property": "band gap", "method": {"name": "HSE06, without phonons or spin–orbit coupling, but for the values that name the coupling", "program": "dft"}, "notes": ["The change that spin–orbit coupling makes to the gap is from HSE06 made self-consistent with it.", "Coordinates of k are in the reciprocal axes of the conventional cell."], "structure": {"cell": {"a": 8.488, "b": 8.591, "c": 17.304}, "sites": [["K", "8e", 0.2379, 0, 0], ["Na", "8f", 0, 0.2598, 0.1164], ["Sb", "8f", 0, 0.259, 0.6319], ["O", "4c", 0, 0.3223, 0.25], ["O", "8g", 0.2376, 0.0152, 0.25], ["H", "8g", 0.0923, 0.3906, 0.25], ["H", "16h", 0.169, 0.0268, 0.2056], ["F", "8f", 0, 0.0055, 0.6282], ["F", "8f", 0, 0.2149, 0.5185], ["F", "8f", 0, 0.4826, 0.5893], ["F", "16h", 0.2384, 0.2527, 0.6033]], "relaxed_in": "r²SCAN", "starting_structure": "a calculated one from the Materials Cloud three-dimensional crystals database, as copied in the data set Massive Atomic Diversity"}, "values": {"band_gap_eV": 6.06, "gap_type": "indirect", "valence_top_at": "zone-boundary point k = (0, 1, 0)", "conduction_bottom_at": "zone-boundary point k = (0.5, 0.5, 0)", "least_direct_gap_eV": 6.13, "least_direct_gap_at": "zone-boundary point k = (0.5, 0.5, 0)", "band_gap_with_spin_orbit_eV": 6.03, "least_direct_gap_with_spin_orbit_eV": 6.1}, "ground_state": {"method": "r²SCAN", "program": "dft", "energy_above_hull_meV_per_atom": 0, "band_gap_eV": 5.23, "band_gap_with_spin_orbit_eV": 5.2, "magnetic_order": "none"}, "notes_on_the_results": {"on_the_method": {"known_error": "In our tests on 19 crystals other than halides to which it gave over 6 eV, HSE06 missed the measured gap, mostly an edge of absorption, by 0.65 eV on average, and was usually too narrow."}}, "run_times": {"this_property": ["HSE06 single point with band energies (50 atoms, 16 k-points, bands at 3 k-points): 44 s on 32 vCPUs (Intel Xeon).", "HSE06 single point with band energies (50 atoms, 9 k-points, bands at 2 k-points): 53 s on 16 vCPUs (Intel Xeon).", "HSE06+SOC single point with band energies (50 atoms, 9 k-points, bands at 2 k-points): 90 s on 32 vCPUs (AMD EPYC).", "Together these used 86 vCPU-minutes."]}}